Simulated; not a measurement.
{"formula": "CsCeSiSe4", "space_group": "P2_12_12_1", "property": "Bader charges", "method": {"name": "r²SCAN+rVV10, with Bader's analysis of the density", "program": "our DFT code", "known_error": "In our tests on over 100 crystals, our DFT code's and VASP's mean charges of an element differed by 0.01 e in the median, and by about 0.3 e at most, in perchlorates, where our DFT code's match a calculation with all the electrons."}, "notes": ["A Bader charge is not an oxidation state: in a salt it's usually smaller, and in an alloy it also counts how the atoms share the space.", "Our own script averages the atoms' charges, and gives any maximum of the density on a bond between two like atoms of a non-metal or metalloid to those atoms.", "The remaining notes are on the crystal's structure and ground state.", "r²SCAN leaves the 4f electron of trivalent Ce at the Fermi level, which can make an insulator a metal. A partly filled 4f shell has several states in r²SCAN, and a calculation can end in one that is up to 0.1 eV per atom above the lowest.", "r²SCAN+rVV10 can choose the wrong magnetic order, or give one to a crystal that really has none."], "caution": "The crystal's structure or ground state is in some doubt; see the notes after the results.", "values": {"mean_charges_e": {"Cs": 0.82, "Ce": 1.84, "Si": 2.25, "Se": -1.23}, "mean_basin_volumes_Å3": {"Cs": 39.2, "Ce": 21.3, "Si": 7.8, "Se": 37.0}}, "structure": {"cell": {"a": 6.703, "b": 7.066, "c": 18.278}, "sites": [["Cs", "4a", -0.0024, 0.0081, 0.0329], ["Ce", "4a", 0.2084, 0.5198, 0.7256], ["Si", "4a", 0.214, 0.0169, 0.3383], ["Se", "4a", 0.0519, 0.5135, 0.087], ["Se", "4a", 0.067, 0.7438, 0.8604], ["Se", "4a", 0.1037, 0.2525, 0.8533], ["Se", "4a", 0.1228, 0.0594, 0.2196]], "relaxed_in": "r²SCAN+rVV10", "starting_structure": "a calculated one from the Materials Project"}, "ground_state": {"method": "r²SCAN+rVV10", "program": "our DFT code", "energy_above_hull_meV_per_atom": 0, "magnetic_order": "ferromagnetic", "kind_of_order_is_decided_in_this_method": false}, "notes_on_the_results": {"notes": ["The remaining notes are on the crystal's structure and ground state.", "The magnetic order is undecided, since the lowest states are too close to rank with confidence.", "Beside the open 4f shell of trivalent Ce, the gap in r²SCAN+rVV10 usually opens at the 4f levels, and one of this size was typically a third of HSE06's in our tests."]}, "run_times": {"this_property": ["Our DFT code, r²SCAN+rVV10 single point with Bader charges (28 atoms, 60 k-points, spin-polarised): 29 min on 16 vCPUs (AMD EPYC)."]}}